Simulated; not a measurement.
{"formula": "VNiPd6", "space_group": "P4/mmm", "property": "relaxed structure and formation energy", "method": {"name": "r²SCAN", "program": "dft", "known_error": "On magnetic metals in our tests, it missed measured formation enthalpies by 0.08 eV per atom and volumes by 2% on average. Its competing phases and elements may have used any of our builds. Put on one zero, their energies agreed within 0.13 meV per atom in nine of ten, but about one magnetic run in fifty ended in another state."}, "notes": ["A learned potential took the relaxation's first steps, and DFT finished it. No distortion of lower symmetry was looked for, except any that an order of spins or orbitals brings, so the crystal may be unstable against one.", "The hull is built from a list of measured and predicted phases of these elements, in the same method. Most of those were relaxed by a learned potential and then loosely by DFT, which in a few left the potential's cell as it was.", "In our tests the cohesive energies of 22 transition metals missed by 0.4 eV per atom on average, and a compound carries its elements' errors in proportion.", "The states at the Fermi level are averaged over about 0.1 eV.", "A label such as Pd1 counts that element's sites, in the structure's order.", "The formation energy is relative to bcc V, ferromagnetic fcc Ni and fcc Pd (ferromagnetic in r²SCAN, unlike the real metal; the moments lower that metal by about 10 meV per Pd atom).", "Our list of phases has no other structure of this formula, so none was compared.", "r²SCAN can give a metal moments that are too large, or that the real one lacks, and can choose the wrong order."], "structure": {"cell": {"a": 5.455, "c": 3.848}, "sites": [["V", "1a", 0, 0, 0], ["Ni", "1c", 0.5, 0.5, 0], ["Pd", "2f", 0, 0.5, 0], ["Pd", "4k", 0.2478, 0.2478, 0.5]], "relaxed_in": "r²SCAN", "before_relaxation": {"source": "a calculated one from the Alexandria database", "space_group": "P4/mmm", "cell": {"a": 5.493, "c": 3.867}, "sites": [["V", "1a", 0, 0, 0], ["Ni", "1c", 0.5, 0.5, 0], ["Pd", "2f", 0, 0.5, 0], ["Pd", "4k", 0.2476, 0.2476, 0.5]]}}, "values": {"formation_energy_eV_per_atom": -0.148, "energy_above_hull_meV_per_atom": 29, "cohesive_energy_eV_per_atom": 4.39, "band_gap_eV": 0.0, "states_at_fermi_level_per_eV_per_atom": 0.91, "unenhanced_sommerfeld_coefficient_mJ_per_K2_per_mol_of_atoms": 2.14, "density_g_per_cm3": 10.85, "volume_Å3_per_atom": 14.32, "magnetic_order": "antiferromagnetic", "kind_of_order_is_decided_in_this_method": true, "net_moment_μB_per_formula_unit": 0.0, "dimensions_of_bonding": 3, "is_polar": false, "nearest_neighbours_Å": {"Pd–Pd": 2.7, "V–Pd": 2.71, "Ni–Pd": 2.73}, "neighbours": {"V": "12 Pd (8 at 2.71 and 4 at 2.73 Å) [cuboctahedron]", "Ni": "12 Pd (4 at 2.73 and 8 at 2.74 Å) [cuboctahedron]", "Pd1": "8 Pd at 2.72 Å, 2 V at 2.73 Å and 2 Ni at 2.73 Å [cuboctahedron]", "Pd2": "8 Pd (2 at 2.70, 4 at 2.72 and 2 at 2.75 Å), 2 V at 2.71 Å and 2 Ni at 2.74 Å [cuboctahedron]"}, "shortest_distances_of_other_pairs_Å": {"V–V": 3.85, "Ni–Ni": 3.85, "V–Ni": 3.86}, "lowest_mixture_of_other_formulas": [{"formula": "VPd5", "space_group": "Cmmm", "share_of_atoms": 0.5, "formation_energy_eV_per_atom": -0.224, "structure_is_from": "Alexandria"}, {"formula": "VPd8", "space_group": "I4/mmm", "share_of_atoms": 0.375, "formation_energy_eV_per_atom": -0.173, "structure_is_by_analogy": true}, {"formula": "Ni", "share_of_atoms": 0.125}], "energy_above_that_mixture_meV_per_atom": 29}, "run_times": {"relaxation_and_ground_state": ["The learned potential PET-OMat, first guess at the structure, which DFT may not use (8 atoms): 7 s on 4 vCPUs (Intel Xeon).", "r²SCAN single point, 7 runs: from 9 s (8 atoms, 350 k-points, light settings) to 44 s (8 atoms, 784 k-points, spin-polarised) on 4 vCPUs (AMD EPYC), summing to 2.6 min.", "r²SCAN single point, 6 runs (spin-polarised): from 17 s to 39 s (both of those: 16 atoms, 192 k-points, light settings) on 16 vCPUs (AMD EPYC), summing to 3.1 min.", "r²SCAN relaxation (8 atoms, 320 k-points, spin-polarised, 5 steps): 10 s on 16 vCPUs (AMD EPYC).", "r²SCAN single point (16 atoms, 192 k-points, spin-polarised, light settings): 68 s on 4 vCPUs (AMD EPYC).", "r²SCAN single point (32 atoms, 96 k-points, spin-polarised, light settings): 85 s on 16 vCPUs (AMD EPYC).", "r²SCAN single point with band energies (16 atoms, 392 k-points, bands at 100 k-points, spin-polarised): 49 s on 16 vCPUs (AMD EPYC).", "Together these used 1.7 vCPU-hours."]}}